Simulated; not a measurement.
{"film": "amorphous InGaZnO₄ of low density (4.75 g/cm³)", "defect": "one H in an oxygen vacancy", "series": "Single H atoms in oxygen vacancies in amorphous InGaZnO₄ of low density (4.75 g/cm³), from site to site", "method": "Plane-wave PAW DFT in our DFT code, at the one k-point (¼, ¼, ¼) and at the film's own fixed lattice. r²SCAN found the structures, with the middle of a smooth cutoff at 330 eV in the searches and then at 540 eV. HSE06, DD-PBE0 and HISS are single points at those structures, at 510 eV. DD-PBE0 has 1/ε∞ = 0.337 of exact exchange, by the film's calculated ε∞, and HISS is a double range-separated hybrid. An even number of electrons was relaxed without spin, and then tested for a lower magnetic state in r²SCAN, but in the hybrids only at saddles with a narrow gap. \"HSE06, relaxed\" is no single point, but has each structure converged again in HSE06. At each charge DFT relaxed starting structures about the site, and for a full shell that stayed there a learned potential proposed more. The lowest form at the site was taken, which needn't be the lowest in the cell. Where hops were searched, it then settled, step by step, into any lower minimum that it reaches with its electrons kept, either over less than 0.2 eV or, if that minimum is no hop away, by a way no higher than its lowest hop. Values are for the settled form unless they say otherwise. Only forms with the H on metal were searched, and a hydroxyl beside trapped electrons may lie lower. Further electrons count as the defect's if a metal within 4.2 Å of the H has a good share of them, so their trap may be a new bond beside it. Some starts at −1 moved metals or an O by 1 to 3 Å to make room for one, and how fast such a form arises is unknown. The learned potential followed up only the first round of those starts, and only where that gave a new or lower form. A formation energy has the Fermi level at the conduction edge, counts O from ½O₂ and H from ½H₂ at rest, and has Kumagai and Oba's correction for a charge's images. A level (q/q′) is the Fermi level at which those charges tie. Levels are counted from the same method's conduction edge in the perfect cell, with its atoms at rest, so a negative one is in the gap and a positive one in the band. That edge is at Γ, from a 2×2×2 mesh. Electrons that spread over more than a quarter of the atoms are the band's, and give no value. Atoms' shares and charges, lengths and harmonic wavenumbers are r²SCAN's. A free energy adds the ideal gas and three modes for each atom that comes or goes, and no other change in the film's vibrations or edges. To see whether the glass itself had relaxed, each full shell's form was undone, with any missing O put back in the best of up to 25 holes. A form one hop away wasn't, and may include such a gain. It's the end of one of the lowest few hops, and others may end lower. In, Ga and Zn count as bonded to O within 2.65, 2.35 and 2.5 Å, and to H within 2.45, 2.2 and 2.25. A bond to O is broken or made if it passes that by 0.15 Å on both sides. Coordinates are in Å from the O, the vacant site, the H or the middle of two H.", "film's_making": "The film is modelled by 8 cubic, periodic and stoichiometric cells of 168 atoms, with no surface and no hydrogen of their own. A learned potential cooled each from a melt, at 10 K/ps from 1,900 to 700 K, in a swollen box that it then released, which left it less dense, with wider voids. r²SCAN relaxed the cells to zero pressure, though a cube keeps a shear stress of about 1 GPa, and aged them: it put a vacancy (neutral, and +2) or a proton at each O, or a hydride beside each metal atom, relaxed, undid that and relaxed again, and kept any form that was over 0.04 eV lower with no O–O or metal–metal bond. A wider search can still find lower ones. A sputtered or ALD film isn't made so, and its structure may differ.", "known_errors": "At 34 sites r²SCAN's search was repeated with twice the effort and another seed. Of their 60 forms, 49 kept their energy within 0.05 eV. Seven came out lower, by up to 0.4 eV (about 30% of r²SCAN's gap), and four higher, by up to 0.75. Forms in five compositions were relaxed again in cells eight times as large, in r²SCAN at the lower cutoff and with no new search. Some bare vacancies then gave their electrons to the band, and fell by 0.4 to 1.5 eV (30% of r²SCAN's gap or more), so the small cell can hold forms that a film wouldn't. They were all three neutral ones whose filled level lay within 0.3 eV of the conduction edge, three of 13 from there to 0.7, and seven of nine at +1 within 0.6, but none of 13 deeper forms. With electrons kept at the defect, 39 levels moved by 0.05 eV (root mean square; 4% of that gap), and 81 formation energies by 0.06, but 20 others, in which more than five atoms move over 0.5 Å, by 0.18 (15%). At the same structures, 16 r²SCAN levels differed in VASP by 0.04 eV, and 40 formation energies by 0.07 (root mean squares; 3 and 5% of the gap). From each method's conduction edge, 29 levels lay on average 0.57 eV higher in r²SCAN than in the RPA with G₀W₀'s edge, and 0.40 higher in HSE06 (19 and 14% of G₀W₀'s gap). DD-PBE0's and HISS's differed from the RPA's by 2 and 5% of it (root mean squares), though their gaps are 17% wider. Those tests were made before starts that rearrange the film were added at −1. With about twice the starts, that form's energy then stayed within 0.05 eV at 11 of 16 sites, fell at two, by up to 0.7 eV (about half of r²SCAN's gap), and rose at three, by up to 0.5. In cells eight times as large, 20 forms with two electrons trapped beside one H were relaxed again too. Five of the nine whose filled level lay over r²SCAN's conduction edge or within 0.3 eV of it gave them to the band, but none of 11 deeper ones. With their electrons kept, their levels moved by 0.05 eV (root mean square; 3% of r²SCAN's gap). ", "lab_check": "We found no measured thermodynamic level or formation energy of this defect in an amorphous film, so those and their trends with composition are unchecked. In crystalline ZnO, r²SCAN makes H on an O site a shallow donor, as is observed. Five of hydrogen's harmonic wavenumbers in crystalline ZnO and In₂O₃ were 5.3% from measured ones in r²SCAN (root mean square, with the stretches' anharmonicity taken out), which just misses our bar of 5%. This defect's two were 8% low and 5% high. HSE06's gap of amorphous InGaZnO₄ is 21% under measured ones, and DD-PBE0's and HISS's are 8 to 9% over.", "cell": {"atoms": "In24 Ga24 Zn24 O96", "side_Å": 13.84, "film's_density_g/cm³": 4.75}, "site": "cell 6, site 102 (In2GaZn), an O that was chosen at random, apart from its cell's others", "that_O_in_the_perfect_film": {"its_metals_(and_how_many_O_each_has)": "Ga at 1.88 Å (4 O), Zn at 2.01 Å (5 O), In at 2.26 Å (6 O), In at 2.45 Å (5 O)", "Bader_charge_e": -1.31, "electron's_potential_energy_over_the_mean_at_O_eV": -0.12, "atoms_within_3.5_Å_xyz": "O 0.00 0.00 0.00; Ga 1.53 0.79 -0.76; Zn -0.83 1.23 1.36; In -1.63 -1.22 -0.99; In 0.04 -1.60 1.85; O -1.65 2.29 -0.21; O 0.63 0.34 2.78; O -1.43 -2.51 0.65; O 2.28 -0.43 -1.93; O 2.08 -1.75 1.46; O 3.00 0.83 0.40; O -0.41 -1.73 -2.64; O 1.60 2.47 -1.52; Ga -1.76 2.00 -1.99; O -2.42 0.27 -2.30"}, "cell's_gap_eV": {"r²SCAN": 1.45, "HSE06": 2.57, "DD-PBE0": 4.1, "HISS": 3.4, "HSE06, relaxed": 2.64}, "calculated_static_permittivity_in_the_correction": 8.0, "charges": [{"charge": "+1", "starting_structures": "27", "hydrogen_is": "H on metal", "hydrogen": [{"nearest_O_Å": 2.477, "its_metals": "Ga at 1.58 Å (3 O), Zn at 2.11 Å (4 O)", "Bader_charge_e": -0.42}], "from_the_chosen_site_Å": 0.86, "film's_change": {"furthest_move": "Zn by 1.98 Å", "move_over_0.5_Å": "2 Zn and 1 O", "bonds_broken": "1 Ga–O and 2 Zn–O", "bonds_made": "1 Ga–O and 3 Zn–O"}, "atoms_within_3.5_Å_xyz": "H 0.00 0.00 0.00; Ga 1.32 0.32 -0.80; Zn -1.34 0.61 1.51; O -1.98 1.48 -0.16; O -0.02 -0.39 2.64; O 2.80 0.23 0.35; O 1.81 -1.06 -1.93; O 1.46 1.92 -1.69; O 1.39 -2.32 1.21; In 2.04 -0.50 2.23; In -0.52 -2.43 1.95; Ga -2.26 1.31 -1.94; In -2.49 -2.08 -1.10", "H's_wavenumbers_cm⁻¹": [1798, 695, 583], "formation_energy_eV": {"r²SCAN": 3.0, "HSE06": 2.93, "DD-PBE0": 3.55, "HISS": 3.4, "HSE06, relaxed": 2.97}, "of_which_the_images'_correction_in_r²SCAN_eV": 0.17, "to_add_for_a_free_energy_eV": {"for its O, against 0.2 bar of O₂": {"100 °C": -0.38}, "for its H, against 0.05 bar of H₂": {"100 °C": 0.3}, "note": "Those two gases can't be in equilibrium together. In H₂, water sets a far lower potential for O, which wasn't calculated."}}, {"charge": "0", "starting_structures": "8, of which 5 gave electrons to the conduction band", "hydrogen_is": "H on metal", "hydrogen": [{"nearest_O_Å": 2.458, "its_metals": "Ga at 1.59 Å (3 O), Zn at 2.02 Å (4 O)", "Bader_charge_e": -0.43}], "trapped_electrons": {"of_the_highest_filled_level": "In with 3 O has 46% (and gains 0.56 e)"}, "from_the_chosen_site_Å": 0.81, "film's_change": {"furthest_move": "O by 1.45 Å", "move_over_0.5_Å": "2 O and 1 In", "bonds_broken": "1 In–O", "bonds_made": "1 In–O, 1 Ga–O and 1 Zn–O"}, "trapped_electrons'_Kohn–Sham_level_eV": {"r²SCAN": -0.7, "HSE06": -1.26, "DD-PBE0": -2.57, "HISS": -1.75, "HSE06, relaxed": -1.27}, "formation_energy_eV": {"r²SCAN": 4.26, "HSE06": 4.1, "DD-PBE0": 4.16, "HISS": 4.37, "HSE06, relaxed": 4.1}}, {"charge": "−1", "starting_structures": "71, of which 40 gave electrons to the conduction band, 5 trapped their charge elsewhere in the film and 2 went to another place or bonding", "hydrogen_is": "H on metal", "hydrogen": [{"nearest_O_Å": 2.427, "its_metals": "Ga at 1.57 Å (3 O), Zn at 2.08 Å (4 O)", "Bader_charge_e": -0.42}], "trapped_electrons": {"of_the_highest_filled_level": "In with 3 O has 47% (and gains 0.99 e)"}, "from_the_chosen_site_Å": 0.85, "film's_change": {"furthest_move": "O by 1.55 Å", "move_over_0.5_Å": "2 O and 1 In", "bonds_broken": "1 In–O", "bonds_made": "1 In–O, 1 Ga–O and 1 Zn–O"}, "atoms_within_3.5_Å_xyz": "H 0.00 0.00 0.00; Ga 1.30 0.33 -0.82; Zn -1.27 0.47 1.58; O -1.97 1.41 -0.15; O -0.05 -0.64 2.69; O 2.78 0.27 0.32; O 1.80 -1.02 -2.00; O 1.38 1.93 -1.72; O 1.54 -2.29 1.12; In 2.01 -0.55 2.23; Ga -2.23 1.25 -1.95; In -2.38 -2.13 -1.15", "H's_wavenumbers_cm⁻¹": [1827, 689, 560], "trapped_electrons'_Kohn–Sham_level_eV": {"r²SCAN": 0.11, "HSE06": -0.29, "DD-PBE0": -1.44, "HISS": -0.56, "HSE06, relaxed": -0.58}, "formation_energy_eV": {"r²SCAN": 4.47, "HSE06": 4.08, "DD-PBE0": 3.62, "HISS": 4.2, "HSE06, relaxed": 4.01}, "of_which_the_images'_correction_in_r²SCAN_eV": 0.13, "to_add_for_a_free_energy_eV": {"for its O, against 0.2 bar of O₂": {"100 °C": -0.38}, "for its H, against 0.05 bar of H₂": {"100 °C": 0.3}, "note": "Those two gases can't be in equilibrium together. In H₂, water sets a far lower potential for O, which wasn't calculated."}}], "level_(+1/−1)_from_the_conduction_edge_eV": {"r²SCAN": 0.74, "HSE06": 0.57, "DD-PBE0": 0.04, "HISS": 0.4, "HSE06, relaxed": 0.52}, "stable_charge_at_the_conduction_edge,_before_any_hop": {"r²SCAN": "+1", "HSE06": "+1", "DD-PBE0": "+1", "HISS": "+1", "HSE06, relaxed": "+1"}, "those_methods_agree_on_it": true, "formation_energy_of_this_site's_vacancy_with_no_H,_before_any_settling_elsewhere,_by_charge_eV": {"+2": {"r²SCAN": 3.85, "HSE06": 4.06, "DD-PBE0": 5.5, "HISS": 5.17, "HSE06, relaxed": 4.1}, "0": {"r²SCAN": 4.09, "HSE06": 3.93, "DD-PBE0": 4.1, "HISS": 4.39, "HSE06, relaxed": 3.93}}, "energy_of_filling_it_from_H₂,_for_each_H,_with_electrons_at_the_conduction_edge_eV": {"from charge 0 to +1": {"r²SCAN": -1.09, "HSE06": -1.0, "DD-PBE0": -0.55, "HISS": -1.0, "HSE06, relaxed": -0.96}, "from charge +2 to +1": {"r²SCAN": -0.85, "HSE06": -1.13, "DD-PBE0": -1.96, "HISS": -1.77, "HSE06, relaxed": -1.14}}, "notes": ["At charge +1, the film doesn't go back once the defect is undone, but in r²SCAN stays 0.06 eV over where it began.", "At charge −1, in r²SCAN and HSE06, the highest filled level lies over the conduction edge or within 0.3 eV of it, so in a larger cell the band may take its electrons.", "At charge −1, a start whose charge was trapped further off, and so doesn't count as this defect's, lay 0.7 eV lower in the search.", "At charge −1, a start in which the vacancy or its H went to another place or bonding lay 0.4 eV lower in the search.", "At charge −1, the film doesn't go back once the defect is undone, but in r²SCAN stays 0.55 eV over where it began."], "note_on_the_runs": "A run of rough relaxations has up to four, with the time of all and the steps of the longest.", "run_times": ["rough r²SCAN relaxations of a search, in our DFT code, 13 runs (168 atoms): 63 to 469 s each on 8 vCPUs (AMD EPYC).", "relaxations with a learned potential, and not DFT, 2 runs (168 atoms): 5 to 8 s each on one shared H100.", "rough r²SCAN relaxations of a search, in our DFT code, 39 runs (168 atoms): 99 to 2,490 s each on 4 vCPUs (AMD EPYC, AMD EPYC 9755, Intel Xeon).", "r²SCAN relaxation and single point, in our DFT code, 6 runs (168 atoms): 246 to 2,007 s each on 8 vCPUs (AMD EPYC, AMD EPYC 9755, Intel Xeon).", "single points in HSE06, DD-PBE0, HISS, with the search for lower states, in our DFT code, 3 runs (168 atoms): 46 to 115 s each on one H100.", "HSE06 relaxation and single point, in our DFT code, 4 runs (168 atoms): 25 to 61 s each on one H100.", "r²SCAN force constants by finite differences, in our DFT code, 3 runs (168 atoms): 179 to 506 s each on 8 vCPUs (AMD EPYC, Intel Xeon).", "the molecule O₂ in each method, in our DFT code (2 atoms): 75 s on one H200.", "the molecule H₂ in each method, in our DFT code (2 atoms): 55 s on one H200.", "single points in HSE06, DD-PBE0, HISS, with the search for lower states, in our DFT code (168 atoms): 61 s on one H200.", "single points in r²SCAN, HSE06, DD-PBE0, HISS, with the search for lower states, in our DFT code (168 atoms): 139 s on one H200.", "single points in HSE06, with the search for lower states, in our DFT code (168 atoms): 41 s on one H200."]}